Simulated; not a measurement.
{"property": "hyperfine couplings of a paramagnetic defect, as ESR and ENDOR would see them", "host": "wurtzite AlN", "formula": "AlN", "defect": "Sc on a site of Al next to a vacancy of Al", "symbol": "Sc_Al–v_Al", "charge": -1, "spin_S": "1", "method": "Every coupling is calculated by DFT, and not measured, in the plane-wave PAW program VASP 6.6.1 (a patched build), with the tensors as in Szász, Hornos, Marsman and Gali (Phys. Rev. B 88, 075202). Each is under its method's name: the screened hybrid HSE06; DD-PBE0, an unscreened hybrid with a share of 1/ε∞ = 0.236 of exact exchange (with ε∞ from r²SCAN in our DFT code); the meta-GGA r²SCAN; or the GGA PBEsol. With less exact exchange a trapped carrier tends to spread further. The cell has 160 sites, on r²SCAN's lattice from our DFT code, with the Γ point alone, a cutoff of 400 eV and the PAW files Al_GW, N and Sc_sv. The starting structure and the spin came from an earlier search over sites, shapes and spins, in r²SCAN and HSE06 in our DFT code. HSE06 relaxed it at that spin, aiming at forces under 0.05 eV/Å. Each method was then made self-consistent at that one structure and spin, from HSE06's orbitals. To show the one k-point's error, which is probably smaller in the hybrids, PBEsol was also run on a 2×2×2 Monkhorst–Pack mesh. The contact term includes VASP's perturbative term for the core's polarisation at N and Sc, which VASP finds with a GGA's potential in every method. It leaves out the frozen core's polarisation at Al. No zero-field splitting is given, since this method can't give one for spins on heavier atoms or on separate anions. The calculation is scalar-relativistic, with no spin–orbit coupling, and so has no g shift and no orbital term. It has no vibrations either. Nuclear spins, moments and abundances are from EasySpin's table, after Stone (IAEA INDC(NDS)-0658 and 0650).", "lab_check": "For nuclei other than transition-metal guests' own, the method passed its check against 73 measured couplings of 45 centres: HSE06's median error in a coupling's size was 7%, with 65 within 30%. DD-PBE0's was 7%, r²SCAN's 10% and PBEsol's 19%. HSE06's median error in 16 measured quadrupole couplings' sizes was 8%, and 58 of 71 centres had the point group of their source's model. Signs weren't checked, and many of the measured values were read from abstracts or from others' tables. Another 8 measured centres have no finished calculation.", "known_error": "In tests in HSE06 on a few centres, the largest coupling of the atom with the most spin changed by up to 7% in a cell twice as large (5 centres, in SiC, AlN, Si₃N₄ and HfO₂), by up to 3% with a higher cutoff and finer grids (9 centres), and by under 1% when relaxed further (10). In the first two of those tests, weaker couplings changed by up to 11% and 6%. All of those were at the Γ point. For five more centres in smaller cells of InGaZnO₄, In₂O₃ and ZnO, three of them at a mean-value point, the higher cutoff and finer grids changed none by over 4%. In narrower gaps the spin reaches further, and the errors are larger: for Se⁺ in Si, in PBEsol, 512 sites on a mesh changed the nearest Si's coupling by about 20%, and a weaker one by over a factor of two. Each PAW file was tested on a few small radicals or free ions, against all-electron X2C in PySCF in the same functional, with the coupling's operator by our own code. Each isotope below has VASP's error in a for the worst test with s-like spin, and for the worst with pure p or d spin, whose a comes from polarisation alone, where there was such a test. Those errors are percentages of the all-electron HSE06 value, and a positive one lies on the side away from zero. With p or d spin, much of r²SCAN's and PBEsol's difference from HSE06 in a is this error in the core's treatment, so b and the atoms' spins compare the functionals more fairly. The field gradients weren't tested in that way. Quadrupole couplings of B, Zn, Ga, Ge and In may be somewhat off. Searching 61 defects again, with three times the random moves, found a lower state at 7 of their 183 stable charges (4%).", "definitions": "Couplings are for H = S·A·I, with the state's whole spin S, and include the sign of the isotope's magnetic moment. The isotropic part a is the contact term. The axial part b is half of the dipolar principal value of largest size, so an axial tensor has a + 2b along its axis and a − b across it. At g = 2, 28.0 MHz splits a line by 1 mT. Vzz is the electric field gradient's principal value of largest size, and η is |Vxx − Vyy|/|Vzz|. In the methods other than HSE06, b and Vzz are from the principal values whose axes lie nearest to HSE06's. An atom's spin is the net spin, in electrons, of all the space that is nearer to it than to any other atom, so a vacancy's is shared among its neighbours. The parts by angular momentum are those within its PAW sphere, which misses much of a diffuse orbital and can take in some of a neighbour's. Places are in Å from the defect's middle. They and the axes are in the Cartesian frame of the primitive cell below. A small v is a vacancy.", "notes": ["The quadrupole coupling of Al may be somewhat too small, through its PAW file."], "structure_in_HSE06": {"in_words": "One Sc lies 0.31 Å from a 4-fold site of Al, with 5 N at 1.96 to 2.73 Å. A 4-fold site of Al is empty, 2.78 Å from the Sc.", "atoms_as_element_x_y_z_spin": ["Sc -0.74 -0.43 1.10 0.00", "N 0.95 0.55 0.91 0.12", "N -0.98 -0.57 -1.62 0.03", "N -2.53 0.54 0.74 0.00", "N -0.80 -2.46 0.74 0.00", "N 2.50 -0.59 -1.76 0.81", "N 0.75 2.48 -1.76 0.81", "N -0.81 -0.47 3.30 0.00"]}, "spin_on_all_atoms_by_element": {"HSE06": {"Al": 0.01, "N": 1.98, "Sc": 0.0}, "DD-PBE0": {"Al": 0.01, "N": 1.98, "Sc": 0.0}, "r²SCAN": {"Al": 0.0, "N": 1.99, "Sc": 0.01}, "PBEsol": {"Al": 0.04, "N": 1.94, "Sc": 0.01}, "PBEsol on the mesh": {"Al": 0.04, "N": 1.94, "Sc": 0.01}}, "isotopes": {"⁴⁵Sc": {"I": "7/2", "γ/2π_MHz/T": 10.359, "Q_barn": -0.22, "natural_abundance_percent": 100.0, "tests_on_radicals": {"with pure d spin": {"all_electron_a_in_HSE06_MHz": -230, "VASP's_error_percent": {"HSE06": 3, "r²SCAN": -24, "PBEsol": 4}}, "with s-like spin": {"all_electron_a_in_HSE06_MHz": 1569, "VASP's_error_percent": {"HSE06": -4, "r²SCAN": 1, "PBEsol": -4}}, "VASP's_error_in_b_in_HSE06_percent": 13}}, "¹⁴N": {"I": "1", "γ/2π_MHz/T": 3.078, "Q_barn": 0.02044, "natural_abundance_percent": 99.632, "tests_on_radicals": {"with s-like spin": {"all_electron_a_in_HSE06_MHz": 127, "VASP's_error_percent": {"HSE06": 2, "r²SCAN": 13, "PBEsol": 5}}, "with pure p spin": {"all_electron_a_in_HSE06_MHz": 26.2, "VASP's_error_percent": {"HSE06": 6, "r²SCAN": 67, "PBEsol": 22}}, "VASP's_error_in_b_in_HSE06_percent": 3}}, "²⁷Al": {"I": "5/2", "γ/2π_MHz/T": 11.103, "Q_barn": 0.1466, "natural_abundance_percent": 100.0, "tests_on_radicals": {"with s-like spin": {"all_electron_a_in_HSE06_MHz": 640, "VASP's_error_percent": {"HSE06": -1, "r²SCAN": -5, "PBEsol": 0}}, "with pure p spin": {"all_electron_a_in_HSE06_MHz": -118, "VASP's_error_percent": {"HSE06": 4, "r²SCAN": 11, "PBEsol": -4}}, "VASP's_error_in_b_in_HSE06_percent": 0}}}, "about_the_shells": "No symmetry was imposed on the runs. The approximate point group has those of the crystal's operations that keep the nearby atoms within 0.07 Å (0.2 Å in a flexible network, if its bonds match), and the main spins and their couplings within 15%, in HSE06 or on a mesh if one was run. Spins and tensors are averaged over it, since the supercell and its k-point often have less symmetry than the defect. Where they split like nuclei by more than that, the group found is too low. A shell is the nuclei of one element that lie about as far from the defect's middle and whose principal values match within about 5% of the largest, by symmetry or by chance. Its values are their mean, and its place, neighbours and axis are those of one of them. Only the defect's own atoms, those with the most spin and the most strongly coupled are given, and none that lies nearly as close to the defect's image in the next cell. The values are for one frozen structure, whose spin can be gathered on fewer atoms than ESR finds. A real centre that hops or tunnels between like distortions shows their average, and one on another of the host's sites may differ.", "approximate_point_group": "Cs", "shells": [{"nucleus": "⁴⁵Sc", "count": 1, "role": "the defect's own", "place_Å": "-0.74 -0.43 1.10", "from_the_nearest_atom_with_the_most_spin_Å": 4.32, "neighbours": "5 N at 1.96 to 2.73 Å", "spin_on_each_atom": {"HSE06": 0.004, "DD-PBE0": 0.004, "r²SCAN": 0.007, "PBEsol": 0.014, "PBEsol on the mesh": 0.014}, "spin_in_its_sphere_in_HSE06": {"p": 0.001, "d": 0.004}, "isotropic_a_MHz": {"HSE06": -1.63, "DD-PBE0": -1.63, "r²SCAN": -1.92, "PBEsol": -2.98, "PBEsol on the mesh": -3.01}, "core's_part_of_a_in_HSE06_MHz": -0.21, "axial_b_MHz": {"HSE06": 0.59, "DD-PBE0": 0.61, "r²SCAN": 0.99, "PBEsol": 1.69, "PBEsol on the mesh": 1.63}, "principal_values_in_HSE06_MHz": [-2.62, -1.82, -0.45], "axis_of_b_in_HSE06": "0.64 0.37 0.68", "quadrupole_coupling_eQVzz/h_MHz": {"HSE06": -28.9, "DD-PBE0": -29.0, "r²SCAN": -29.0, "PBEsol": -28.8, "PBEsol on the mesh": -28.6}, "η_in_HSE06": 0.84}, {"nucleus": "¹⁴N", "count": 2, "role": "the one with the most spin in HSE06", "place_Å": "2.50 -0.59 -1.76", "neighbours": "3 Al at 1.87 to 1.89 Å", "spin_on_each_atom": {"HSE06": 0.81, "DD-PBE0": 0.807, "r²SCAN": 0.767, "PBEsol": 0.661, "PBEsol on the mesh": 0.661}, "spin_in_its_sphere_in_HSE06": {"s": 0.021, "p": 0.509}, "isotropic_a_MHz": {"HSE06": 15.1, "DD-PBE0": 14.8, "r²SCAN": 25.4, "PBEsol": 10.5, "PBEsol on the mesh": 10.4}, "core's_part_of_a_in_HSE06_MHz": -18.2, "axial_b_MHz": {"HSE06": 18.4, "DD-PBE0": 18.3, "r²SCAN": 17.7, "PBEsol": 14.8, "PBEsol on the mesh": 14.8}, "principal_values_in_HSE06_MHz": [51.8, -3.36, -3.2], "axis_of_b_in_HSE06": "0.81 -0.47 -0.35", "quadrupole_coupling_eQVzz/h_MHz": {"HSE06": 5.35, "DD-PBE0": 5.34, "r²SCAN": 5.04, "PBEsol": 4.19, "PBEsol on the mesh": 4.19}, "η_in_HSE06": 0.03}, {"nucleus": "²⁷Al", "count": 2, "place_Å": "2.34 3.14 -1.06", "from_the_nearest_atom_with_the_most_spin_Å": 1.87, "neighbours": "4 N at 1.87 to 1.89 Å", "spin_on_each_atom": {"HSE06": -0.001, "DD-PBE0": -0.001, "r²SCAN": -0.003, "PBEsol": 0.0, "PBEsol on the mesh": 0.0}, "spin_in_its_sphere_in_HSE06": {"s": -0.003, "p": -0.005, "d": 0.004}, "isotropic_a_MHz": {"HSE06": -14.6, "DD-PBE0": -14.5, "r²SCAN": -14.7, "PBEsol": -11.9, "PBEsol on the mesh": -11.7}, "axial_b_MHz": {"HSE06": 0.52, "DD-PBE0": 0.52, "r²SCAN": 0.39, "PBEsol": 0.42, "PBEsol on the mesh": 0.4}, "principal_values_in_HSE06_MHz": [-15.2, -15.0, -13.5], "axis_of_b_in_HSE06": "0.85 0.15 0.50", "quadrupole_coupling_eQVzz/h_MHz": {"HSE06": 3.09, "DD-PBE0": 3.09, "r²SCAN": 2.94, "PBEsol": 3.03, "PBEsol on the mesh": 3.01}, "η_in_HSE06": 0.69}, {"nucleus": "²⁷Al", "count": 2, "place_Å": "2.27 -2.31 -1.06", "from_the_nearest_atom_with_the_most_spin_Å": 1.87, "neighbours": "4 N at 1.87 to 1.90 Å", "spin_on_each_atom": {"HSE06": 0.0, "DD-PBE0": 0.0, "r²SCAN": -0.002, "PBEsol": 0.002, "PBEsol on the mesh": 0.002}, "spin_in_its_sphere_in_HSE06": {"s": -0.003, "p": -0.005, "d": 0.004}, "isotropic_a_MHz": {"HSE06": -14.2, "DD-PBE0": -14.1, "r²SCAN": -14.2, "PBEsol": -11.3, "PBEsol on the mesh": -11.0}, "axial_b_MHz": {"HSE06": 0.57, "DD-PBE0": 0.57, "r²SCAN": 0.46, "PBEsol": 0.51, "PBEsol on the mesh": 0.51}, "principal_values_in_HSE06_MHz": [-14.8, -14.7, -13.0], "axis_of_b_in_HSE06": "0.35 0.82 -0.45", "quadrupole_coupling_eQVzz/h_MHz": {"HSE06": 3.56, "DD-PBE0": 3.56, "r²SCAN": 3.38, "PBEsol": 3.42, "PBEsol on the mesh": 3.39}, "η_in_HSE06": 0.78}, {"nucleus": "²⁷Al", "count": 2, "place_Å": "2.28 -0.47 -3.62", "from_the_nearest_atom_with_the_most_spin_Å": 1.89, "neighbours": "4 N at 1.87 to 1.89 Å", "spin_on_each_atom": {"HSE06": 0.004, "DD-PBE0": 0.004, "r²SCAN": 0.002, "PBEsol": 0.005, "PBEsol on the mesh": 0.005}, "spin_in_its_sphere_in_HSE06": {"s": -0.003, "p": -0.004, "d": 0.005}, "isotropic_a_MHz": {"HSE06": -12.4, "DD-PBE0": -12.3, "r²SCAN": -12.5, "PBEsol": -9.76, "PBEsol on the mesh": -9.81}, "axial_b_MHz": {"HSE06": 0.71, "DD-PBE0": 0.71, "r²SCAN": 0.59, "PBEsol": 0.57, "PBEsol on the mesh": 0.59}, "principal_values_in_HSE06_MHz": [-13.3, -12.9, -11.0], "axis_of_b_in_HSE06": "0.46 -0.25 0.85", "quadrupole_coupling_eQVzz/h_MHz": {"HSE06": 3.71, "DD-PBE0": 3.71, "r²SCAN": 3.41, "PBEsol": 3.16, "PBEsol on the mesh": 3.12}, "η_in_HSE06": 0.8}, {"nucleus": "¹⁴N", "count": 1, "place_Å": "0.95 0.55 0.91", "from_the_nearest_atom_with_the_most_spin_Å": 3.29, "neighbours": "2 Al at 1.79 Å and 1 Sc at 1.96 Å", "spin_on_each_atom": {"HSE06": 0.125, "DD-PBE0": 0.127, "r²SCAN": 0.167, "PBEsol": 0.222, "PBEsol on the mesh": 0.238}, "spin_in_its_sphere_in_HSE06": {"s": 0.005, "p": 0.087}, "isotropic_a_MHz": {"HSE06": 5.51, "DD-PBE0": 5.42, "r²SCAN": 7.72, "PBEsol": 5.05, "PBEsol on the mesh": 5.64}, "core's_part_of_a_in_HSE06_MHz": -3.08, "axial_b_MHz": {"HSE06": 2.93, "DD-PBE0": 2.97, "r²SCAN": 3.84, "PBEsol": 4.78, "PBEsol on the mesh": 5.14}, "principal_values_in_HSE06_MHz": [11.4, 2.81, 2.35], "axis_of_b_in_HSE06": "-0.22 -0.13 0.97", "quadrupole_coupling_eQVzz/h_MHz": {"HSE06": -1.5, "DD-PBE0": -1.51, "r²SCAN": -1.59, "PBEsol": -1.76, "PBEsol on the mesh": -1.84}, "η_in_HSE06": 0.75}, {"nucleus": "¹⁴N", "count": 2, "place_Å": "2.31 4.92 -1.69", "from_the_nearest_atom_with_the_most_spin_Å": 2.9, "neighbours": "4 Al at 1.88 to 1.90 Å", "spin_on_each_atom": {"HSE06": 0.034, "DD-PBE0": 0.034, "r²SCAN": 0.037, "PBEsol": 0.044, "PBEsol on the mesh": 0.041}, "spin_in_its_sphere_in_HSE06": {"s": 0.002, "p": 0.025}, "isotropic_a_MHz": {"HSE06": 1.83, "DD-PBE0": 1.8, "r²SCAN": 2.19, "PBEsol": 1.3, "PBEsol on the mesh": 1.4}, "core's_part_of_a_in_HSE06_MHz": -0.93, "axial_b_MHz": {"HSE06": 1.03, "DD-PBE0": 1.04, "r²SCAN": 1.13, "PBEsol": 1.22, "PBEsol on the mesh": 1.13}, "principal_values_in_HSE06_MHz": [3.89, 0.8, 0.79], "axis_of_b_in_HSE06": "0.55 0.84 0.03", "quadrupole_coupling_eQVzz/h_MHz": {"HSE06": -0.04, "DD-PBE0": -0.04, "r²SCAN": -0.03, "PBEsol": -0.03, "PBEsol on the mesh": -0.03}}, {"nucleus": "¹⁴N", "count": 2, "place_Å": "3.84 -3.17 -1.68", "from_the_nearest_atom_with_the_most_spin_Å": 2.91, "neighbours": "4 Al at 1.89 to 1.90 Å", "spin_on_each_atom": {"HSE06": 0.03, "DD-PBE0": 0.031, "r²SCAN": 0.033, "PBEsol": 0.038, "PBEsol on the mesh": 0.037}, "spin_in_its_sphere_in_HSE06": {"s": 0.002, "p": 0.022}, "isotropic_a_MHz": {"HSE06": 1.77, "DD-PBE0": 1.75, "r²SCAN": 2.09, "PBEsol": 1.31, "PBEsol on the mesh": 1.44}, "core's_part_of_a_in_HSE06_MHz": -0.82, "axial_b_MHz": {"HSE06": 0.92, "DD-PBE0": 0.92, "r²SCAN": 1.0, "PBEsol": 1.05, "PBEsol on the mesh": 1.02}, "principal_values_in_HSE06_MHz": [3.61, 0.85, 0.85], "axis_of_b_in_HSE06": "-0.45 0.89 -0.03", "quadrupole_coupling_eQVzz/h_MHz": {"HSE06": -0.04, "DD-PBE0": -0.04, "r²SCAN": -0.05, "PBEsol": -0.06, "PBEsol on the mesh": -0.05}}], "agreement_between_methods": {"about": "Each is against HSE06. The overlap is 1 − Σ|s − s′|/Σ(|s| + |s′|) over all atoms, and is 1 where their spins are the same. The counts and the mean are over the shells above that have a principal value of 5 MHz or more in HSE06, and the mean is of the changes' sizes, in the principal value whose axis lies nearest to that of HSE06's largest. DD-PBE0 has nearly HSE06's share of exact exchange in this host, so their agreement is little test.", "DD-PBE0": {"overlap_of_the_atoms'_spins": 1.0, "shells_with_the_same_sign_of_a": "5 of 5", "same_strongest_shell": true, "mean_change_in_the_largest_principal_value_percent": 1}, "r²SCAN": {"overlap_of_the_atoms'_spins": 0.95, "shells_with_the_same_sign_of_a": "5 of 5", "same_strongest_shell": true, "mean_change_in_the_largest_principal_value_percent": 11}, "PBEsol": {"overlap_of_the_atoms'_spins": 0.85, "shells_with_the_same_sign_of_a": "5 of 5", "same_strongest_shell": true, "mean_change_in_the_largest_principal_value_percent": 22}}, "host_crystal": {"space_group": "P6_3mc", "primitive_cell_Å": ["3.1071 0.0000 0.0000", "-1.5536 2.6908 0.0000", "0.0000 0.0000 4.9789"], "supercell_matrix": [[-4, 0, 0], [1, -2, 2], [2, 5, 0]], "nearest_image_Å": 12.4}, "run_times": ["a rough start in PBEsol or PBEsol+U, an HSE06 relaxation, and the couplings in HSE06 and then in the three other methods, and in PBEsol on a mesh, in VASP (159 atoms): 3,120 s on 16 vCPUs (Intel Xeon)."]}